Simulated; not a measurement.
{"formula": "FeGa3", "space_group": "P4_2/mnm", "property": "formation and cohesive energy", "units": {"formation energy": "eV per atom", "cohesive energy": "eV per atom"}, "notes": ["The measured volume is a single paper's, mostly at room temperature, and other papers' can differ from it by 1 or 2%.", "These energies are for 0 K, without zero-point motion, and without spin–orbit coupling unless their method names it.", "The starting structure is a measured one from the Crystallography Open Database, with 16 atoms in the primitive cell.", "A method without structure_from relaxed the crystal itself. Its time sums all of its runs on this crystal, with any search of magnetic orders. A method with structure_from starts from that ground state, whose runs its time leaves out, and so does one with relaxed_again_from, which then relaxes the crystal by its own method. Runs on elements and free atoms, which many crystals share, are mostly left out too. Machines differ, so like runs' times can differ severalfold. K-points are counted before symmetry."], "calculated": {"learned potentials": [{"method": "MACE-MPA-0 (a learned potential that was trained on PBE), at its own relaxed structure and not DFT's", "program": "UPET 0.3.1; MACE 0.3.16; ASE 3.30", "values": {"formation energy": -0.217}, "vCPU_hours": 0.59, "longest_run": "The learned potentials MACE-MPA-0, PET-MAD, PET-OMat and PET-OMATPES, relaxation in each (22 atoms): 58 s on 4 vCPUs (AMD EPYC)", "time_is_shared_with": ["PET-OMATPES", "PET-OMat"]}, {"method": "PET-OMat (a learned potential that was trained on PBE), at its own relaxed structure and not DFT's", "program": "UPET 0.3.1; MACE 0.3.16; ASE 3.30", "values": {"formation energy": -0.231}, "vCPU_hours": 0.59, "longest_run": "The learned potentials MACE-MPA-0, PET-MAD, PET-OMat and PET-OMATPES, relaxation in each (22 atoms): 58 s on 4 vCPUs (AMD EPYC)", "time_is_shared_with": ["PET-OMATPES", "MACE-MPA-0"]}, {"method": "PET-OMATPES (a learned potential that was trained on r²SCAN), at its own relaxed structure and not DFT's", "program": "UPET 0.3.1; MACE 0.3.16; ASE 3.30", "notes": ["In our tests against r²SCAN, PET-OMATPES's formation energies were typically 0.1 eV too high for each Fe (with a scatter of 0.15)."], "values": {"formation energy": -0.11}, "vCPU_hours": 0.59, "longest_run": "The learned potentials MACE-MPA-0, PET-MAD, PET-OMat and PET-OMATPES, relaxation in each (22 atoms): 58 s on 4 vCPUs (AMD EPYC)", "time_is_shared_with": ["PET-OMat", "MACE-MPA-0"]}], "the local density approximation": [{"method": "LDA", "program": "our DFT code", "notes": ["Its PAW files were made for PBE, and in tests two programs' LDA formation energies typically differed by 0.01 eV per atom, and by 0.02 in oxides."], "values": {"formation energy": -0.275}, "vCPU_hours": 0.64, "longest_run": "Our DFT code, LDA single point (16 atoms, 128 k-points, spin-polarised, light settings): 2.5 min on 4 vCPUs (AMD EPYC)"}], "GGAs": [{"method": "AM05", "program": "VASP 6.6.1", "values": {"formation energy": -0.277}, "notes_on_the_results": {"notes": ["Its formation energy is from hcp Fe (space group P6_3/mmc, antiferromagnetic in AM05, unlike the real metal; AM05 puts this form 46 meV per atom lower than bcc Fe) and α-Ga (space group Cmce)."]}}, {"method": "BLYP", "program": "our DFT code", "values": {"formation energy": -0.157}, "vCPU_hours": 0.17, "longest_run": "Our DFT code, BLYP relaxation (16 atoms, 5×5×5 k-mesh, 5 steps): 42 s on 4 vCPUs (AMD EPYC)"}, {"method": "PBE", "program": "VASP 6.6.1", "values": {"formation energy": -0.23}}, {"method": "PBE", "program": "our DFT code", "values": {"formation energy": -0.233}, "vCPU_hours": 1.1, "longest_run": "Our DFT code, PBE single point (16 atoms, 108 k-points, spin-polarised, light settings): 3.7 min on 4 vCPUs (AMD EPYC)"}, {"method": "PBEsol", "program": "our DFT code", "values": {"formation energy": -0.27}, "vCPU_hours": 0.75, "longest_run": "Our DFT code, PBEsol single point (16 atoms, 108 k-points, spin-polarised, light settings): 1.8 min on 4 vCPUs (AMD EPYC)", "notes_on_the_results": {"notes": ["Its formation energy is from hcp Fe (space group P6_3/mmc, antiferromagnetic in PBEsol, unlike the real metal; PBEsol puts this form 37 meV per atom lower than bcc Fe) and α-Ga (space group Cmce)."]}}, {"method": "PBEsol", "program": "VASP 6.6.1", "values": {"formation energy": -0.267}, "notes_on_the_results": {"notes": ["Its formation energy is from hcp Fe (space group P6_3/mmc, antiferromagnetic in PBEsol, unlike the real metal; PBEsol puts this form 36 meV per atom lower than bcc Fe) and α-Ga (space group Cmce)."]}}, {"method": "revPBE", "program": "our DFT code", "values": {"formation energy": -0.213}, "vCPU_hours": 0.16, "longest_run": "Our DFT code, revPBE relaxation (16 atoms, 5×5×5 k-mesh, 5 steps): 38 s on 4 vCPUs (AMD EPYC)"}, {"method": "RPBE", "program": "our DFT code", "values": {"formation energy": -0.205}, "vCPU_hours": 0.16, "longest_run": "Our DFT code, RPBE relaxation (16 atoms, 5×5×5 k-mesh, 5 steps): 39 s on 4 vCPUs (AMD EPYC)"}], "GGAs with dispersion forces": [{"method": "BEEF-vdW", "program": "VASP 6.6.1", "values": {"formation energy": -0.173}}, {"method": "optB88-vdW", "program": "VASP 6.6.1", "values": {"formation energy": -0.21}}, {"method": "PBE+D3", "program": "our DFT code", "values": {"formation energy": -0.257}, "vCPU_hours": 1.3, "longest_run": "Our DFT code, PBE+D3 single point (16 atoms, 108 k-points, spin-polarised, light settings): 3.8 min on 4 vCPUs (AMD EPYC)"}, {"method": "rev-vdW-DF2", "program": "VASP 6.6.1", "values": {"formation energy": -0.229}}, {"method": "revPBE+D3", "program": "our DFT code", "values": {"formation energy": -0.257}, "vCPU_hours": 0.72, "longest_run": "Our DFT code, revPBE+D3 single point (16 atoms, 108 k-points, spin-polarised, light settings): 1.7 min on 4 vCPUs (AMD EPYC)"}, {"method": "rVV10", "program": "VASP 6.6.1", "values": {"formation energy": -0.181}}, {"method": "vdW-DF-cx", "program": "VASP 6.6.1", "values": {"formation energy": -0.25}}, {"method": "vdW-DF2", "program": "VASP 6.6.1", "values": {"formation energy": -0.083}}, {"method": "vdW-DF3-opt2", "program": "VASP 6.6.1", "values": {"formation energy": -0.232}}, {"method": "BEEF-vdW, with its ensemble's spread", "program": "VASP 6.6.1", "relaxed_again_from": "r²SCAN", "uncertainty_of_the_calculation": {"formation energy": 0.08}, "values": {"formation energy": -0.173}}], "meta-GGAs": [{"method": "LAK", "program": "VASP 6.6.1", "values": {"formation energy": 0.055}}, {"method": "MS2", "program": "VASP 6.6.1", "values": {"formation energy": -0.194}}, {"method": "OFR2", "program": "VASP 6.6.1", "notes": ["In our tests this functional took one or more elements, which it isn't run on, to energies that seem too low by over 0.1 eV per atom. A compound could do the same."], "values": {"formation energy": -0.199}}, {"method": "revTPSS", "program": "VASP 6.6.1", "notes": ["In our tests this functional took one or more elements, which it isn't run on, to energies that seem too low by over 0.1 eV per atom. A compound could do the same."], "values": {"formation energy": -0.252}}, {"method": "r²SCAN", "program": "our DFT code", "values": {"formation energy": -0.103, "cohesive energy": 3.4}, "vCPU_hours": 0.61, "longest_run": "Our DFT code, r²SCAN single point (16 atoms, 36 k-points, spin-polarised): 5.2 min on 4 vCPUs (Intel Xeon)"}, {"method": "r²SCAN", "program": "VASP 6.6.1", "values": {"formation energy": -0.101, "cohesive energy": 3.39}}, {"method": "r²SCAN", "program": "ABINIT 10.8.3", "values": {"formation energy": -0.104}}, {"method": "r²SCAN+D3", "program": "our DFT code", "values": {"formation energy": -0.117}, "vCPU_hours": 0.6, "longest_run": "Our DFT code, r²SCAN+D3 single point (16 atoms, 36 k-points, spin-polarised): 5.3 min on 4 vCPUs (AMD EPYC)"}, {"method": "r²SCAN+D4", "program": "our DFT code", "values": {"formation energy": -0.117}, "vCPU_hours": 0.59, "longest_run": "Our DFT code, r²SCAN+D4 single point (16 atoms, 36 k-points, spin-polarised): 5.4 min on 4 vCPUs (AMD EPYC)"}, {"method": "r²SCAN+rVV10", "program": "our DFT code", "values": {"formation energy": -0.11, "cohesive energy": 3.62}, "vCPU_hours": 0.72, "longest_run": "Our DFT code, r²SCAN+rVV10 single point (16 atoms, 36 k-points, spin-polarised): 7.0 min on 4 vCPUs (AMD EPYC)"}, {"method": "r²SCAN-L", "program": "VASP 6.6.1", "notes": ["In our tests this functional took one or more elements, which it isn't run on, to energies that seem too low by over 0.1 eV per atom. A compound could do the same."], "values": {"formation energy": -0.156}}], "hybrid functionals": [{"method": "B3LYP", "program": "our DFT code", "values": {"formation energy": 0.019}, "vCPU_hours": 4.9, "longest_run": "Our DFT code, B3LYP single point (16 atoms, 32 k-points, spin-polarised): 5.6 min on 16 vCPUs (Intel Xeon)"}, {"method": "HSE06", "program": "our DFT code", "values": {"formation energy": 0.054}, "vCPU_hours": 4.1, "longest_run": "Our DFT code, r²SCAN single point (16 atoms, 36 k-points, spin-polarised): 5.2 min on 4 vCPUs (Intel Xeon)"}, {"method": "HSE06+D3", "program": "our DFT code", "values": {"formation energy": 0.002}, "vCPU_hours": 4.8, "longest_run": "Our DFT code, r²SCAN+rVV10 single point (16 atoms, 36 k-points, spin-polarised): 7.0 min on 4 vCPUs (AMD EPYC)"}, {"method": "HSEsol", "program": "our DFT code", "values": {"formation energy": 0.001}, "vCPU_hours": 3.5, "longest_run": "Our DFT code, r²SCAN single point (16 atoms, 36 k-points, spin-polarised): 5.2 min on 4 vCPUs (Intel Xeon)"}, {"method": "PBE0", "program": "our DFT code", "values": {"formation energy": 0.032}, "vCPU_hours": 4.0, "longest_run": "Our DFT code, r²SCAN single point (16 atoms, 36 k-points, spin-polarised): 5.2 min on 4 vCPUs (Intel Xeon)"}, {"method": "r²SCAN0", "program": "our DFT code", "values": {"formation energy": 0.176}, "vCPU_hours": 7.6, "longest_run": "Our DFT code, r²SCAN0 relaxation (16 atoms, 32 k-points, 5 steps): 9.7 min on 16 vCPUs (Intel Xeon)"}, {"method": "r²SCANh", "program": "our DFT code", "values": {"formation energy": 0.002}, "vCPU_hours": 4.0, "longest_run": "Our DFT code, r²SCAN single point (16 atoms, 36 k-points, spin-polarised): 5.2 min on 4 vCPUs (Intel Xeon)"}], "the RPA": [{"method": "RPA", "program": "VASP 6.6.1", "structure_from": "r²SCAN", "uncertainty_of_the_calculation": {"formation energy": 0.03, "cohesive energy": 0.17}, "notes": ["The RPA's orbitals, r²SCAN's and not PBEsol's, were chosen here partly because they matched measured energies and volumes slightly better, in tests that may have included this crystal."], "values": {"formation energy": -0.24, "cohesive energy": 3.34}}], "quantum Monte Carlo and coupled clusters": [{"method": "diffusion Monte Carlo", "program": "QMCPACK 4.4.0; Quantum ESPRESSO 7.5", "structure_from": "r²SCAN", "uncertainty_of_the_calculation": {"cohesive energy": 0.08}, "notes": ["In our tests, compounds of V, Cr and Fe were bound too weakly, by up to 2.4 eV for each such atom, so the cohesive energy of FeGa₃ may be up to 0.60 eV per atom too low, beyond its error.", "In our tests, compounds of Ga, Ge, In, Sn, Pb and Bi, whose pseudopotentials have the outer d shell in the core, were bound from 0.5 eV too strongly to 1.2 too weakly for each such atom, so the cohesive energy of FeGa₃ may be off by up to 0.90 eV per atom, beyond its error.", "Spin–orbit coupling, which is left out, lowers the free atoms by about 0.08 eV per atom, by measured or calculated levels, so the cohesive energy of FeGa₃ is too high by up to about that much, here and in a functional alike."], "values": {"cohesive energy": 3.03}}]}, "without_a_value": [{"methods": ["PBE+U in our DFT code"], "why": "Our set-up doesn't run it: PBE+U's Hubbard U and elements' energies were fitted to oxides, and don't hold in an alloy."}, {"methods": ["optB86b-vdW in VASP"], "why": "It ran, and gave no value of this that we count. Its report says: Elemental Fe couldn't be calculated in optB86b-vdW, so there is no formation energy."}, {"methods": ["SCAN in VASP"], "why": "Our set-up doesn't run it."}, {"methods": ["AFQMC on cohesion, on r²SCAN in our DFT code"], "why": "Our set-up doesn't run it: Its cell has over 96 electrons to be walked, which is too many for the memory that a run is given here, in the larger basis that a cohesive energy needs."}]}